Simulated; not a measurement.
{"formula": "MgAl2Se4", "space_group": "R-3m", "property": "point defect", "of": {"defect": "Se on Al's site"}, "method": {"name": "HSE06 supercell at one k-point, with the atoms held where r²SCAN+rVV10 left them after a search in PBEsol, and corrected for its size", "program": "VASP 6.6.1, with our DFT code for the band gap and the permittivities, and pydefect 0.10.1 for the correction", "known_error": "This sort of defect wasn't checked systematically, but donors' levels deeper than 0.1 eV were 0.3 eV from measured ones on average, and anion vacancies' 0.5 eV; it binds localised holes less deeply than our study in r²SCAN, by up to 2 eV in the widest gaps."}, "notes": ["Charges from +3 to −3 were calculated, in a supercell of 49 atoms whose images lie 10.3 Å apart. There, at one mean-value k-point, away from Γ, VASP relaxed 28 defect structures with PBEsol, and then, with r²SCAN+rVV10, the best at each charge that the defect held. A relaxation stops, often at its first step in the second functional, once it is predicted to gain under 4 meV more in the first or 8 meV in the second, and that gain is counted. One that runs out of steps may have up to 50 meV left. The size correction (after Kumagai and Oba) uses a static permittivity of 6.4 to 9.0 by axis.", "VASP then ran HSE06 on six of the defect's structures and on the perfect cell, with the atoms held. Those are the states that were stable in r²SCAN or might become so, and the hybrid hasn't tested any other charge. The valence-band top is the perfect cell's highest level, moved by r²SCAN's step from its k-point to the true top, and the gap of 2.1 eV is HSE06's by our DFT code.", "Only the nearest neighbours are listed, so longer bonds may be left out.", "The remaining notes are on the crystal's structure and ground state.", "The gap in r²SCAN+rVV10 is typically 20 to 30% too narrow, by our tests."], "caution": "The crystal's structure or ground state is in some doubt; see the notes after the results.", "values": {"host_band_gap_eV": 2.08, "stable_charges": null, "transition_levels": [{"charges": "+1/0", "above_valence_band_eV": null, "below_conduction_band_eV": null}, {"charges": "0/-1", "above_valence_band_eV": null, "below_conduction_band_eV": null}, {"charges": "-1/-3", "above_valence_band_eV": 1.74, "below_conduction_band_eV": 0.34}]}, "structure": {"cell": {"a": 3.875, "c": 38.693}, "sites": [["Mg", "3a", 0, 0, 0], ["Al", "6c", 0, 0, 0.2372], ["Se", "6c", 0, 0, 0.1234], ["Se", "6c", 0, 0, 0.2962]], "relaxed_in": "r²SCAN+rVV10", "starting_structure": "a calculated one from the Materials Project"}, "ground_state": {"method": "r²SCAN+rVV10", "program": "our DFT code", "energy_above_hull_meV_per_atom": 23, "magnetic_order": "none"}, "notes_on_the_results": {"notes": ["As the Fermi level rises through the gap, the defect's charge seems to go from +1 to 0, then −1, then −3. (+1/0) isn't settled: at a charge of 0, the study in r²SCAN, with self-interaction taken out, traps its hole, and the hybrid binds it less than that study does, and by under 0.6 eV if at all, on a structure from that study. The charge of +1 may not be stable at all, since the state at a charge of 0 may lie lower. (0/−1) isn't settled: at a charge of 0, the study in r²SCAN, with self-interaction taken out, traps its hole, and the hybrid binds it less than that study does, and by under 0.6 eV if at all, on a structure from that study. Whatever that state's energy, the charges +1 and −1 cross 0.26 eV above the valence-band top and 1.82 eV below the conduction-band bottom, so the acceptor level is at least that deep. (−1/−3) lies 1.74 eV above the valence-band top and 0.34 eV below the conduction-band bottom. It takes more than one electron at once, but there the charge −2 lies 0.06 eV higher, so near that a negative U isn't shown.", "Counting from the valence-band top, the study from r²SCAN+rVV10's energies, in the same gap, has (+1/0) unsettled at 0.00 eV; (0/−1) at 0.75 eV; (−1/−3) at 1.72 eV. That study's energy at a charge of 0 isn't plain r²SCAN's, whose self-interaction tends to spread a carrier. The trapped hole's energy is taken from its orbital, as calculated in the same structure without that carrier.", "At a charge of +1, it has 2 Se at 2.22 to 2.68 Å, where Al had 4 Se at 2.29 to 2.47 Å (of which 2 Se are now 2.76 to 2.86 Å away). At a charge of −1, it has 3 Se at 2.35 to 2.68 Å, where Al had 4 Se at 2.29 to 2.47 Å (of which 1 Se is now 3.48 Å away), and lies 0.8 Å off the site. At a charge of −3, it has 2 Se at 2.47 to 2.75 Å and 2 Al at 2.54 to 2.57 Å, where Al had 4 Se at 2.29 to 2.47 Å (of which 2 Se are now 3.50 to 3.57 Å away), and lies 1.2 Å off the site, and one Se atom has moved 1.1 Å away from the defect's site.", "With self-interaction taken out, the study in r²SCAN traps a hole 0.75 eV from the valence-band top, at a charge of 0. Methods can differ by half an eV or more on such a carrier, even on one structure.", "These further numbers aren't settled. A state at a charge of 0 isn't counted, since a carrier is bound less than in r²SCAN with its self-interaction taken out. If it is counted, then by HSE06's own states, at +1, 0, −1, −2 and −3, (+1/0) lies 0.10 eV above the valence-band top, and (0/−1) lies 0.42 eV above the valence-band top.", "The remaining notes are on the crystal's structure and ground state.", "The crystal lies 23 meV per atom above another structure of this formula, one built by analogy with a form of ZnAl₂Se₄, in space group I-4."]}, "run_times": {"this_property": ["Our DFT code, r²SCAN single point, 2 runs (7 atoms): 10 s (256 k-points) and 11 s (64 k-points) on 4 vCPUs.", "Our DFT code, r²SCAN single point with band energies, 3 runs (7 atoms): from 6 s (128 k-points, bands at 4 k-points) to 9 s (64 k-points, bands at 59 k-points) on 4 vCPUs, summing to 23 s.", "Our DFT code, HSE06 single point with band energies (7 atoms, 64 k-points, bands at 2 k-points): 21 s on 16 vCPUs (AMD EPYC).", "Our DFT code, r²SCAN DFPT Γ-point phonons, permittivity and Born charges with their ground state (7 atoms, 98 k-points, 392-point k-mesh for the density and further k-points of its own for the field's response): 3.4 min on 4 vCPUs (Intel Xeon Platinum 8259CL).", "pydefect, finite-size charge corrections, 41 runs: 2 to 4 s each on 4 vCPUs, summing to 1.7 min.", "Its runs, timed or not, include those on the perfect crystal, and the semilocal search for the defect's structures."]}}